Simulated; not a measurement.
{"formula": "Gd3ZnAlS7", "space_group": "P6_3", "property": "band gap and magnetic moments under pressure", "method": {"name": "r²SCAN, from cells of slightly less and more volume with the shape and atoms relaxed, at 0 K", "program": "dft", "known_error": "In our tests of r²SCAN on nine mostly stiff crystals without moments, the gap's dE/d ln V was on average 1.0 eV from the measured one and its dE/dP 7 meV per GPa, though a soft crystal's error per GPa can be many times that, and those tests say nothing of a magnet's slopes."}, "notes": ["The remaining notes are on the crystal's structure and ground state.", "The gap in r²SCAN is typically 20 to 30% too narrow, by our tests.", "r²SCAN can choose the wrong magnetic order, or give one to a crystal that really has none."], "caution": "Some of these results are doubtful; see the notes after them.", "structure": {"cell": {"a": 9.785, "c": 6.21}, "sites": [["Gd", "6c", 0.1524, 0.3792, 0], ["Zn", "2a", 0, 0, 0.1602], ["Al", "2b", "1/3", "2/3", 0.4224], ["S", "2b", "1/3", "2/3", 0.7843], ["S", "6c", 0.0948, 0.572, 0.2686], ["S", "6c", 0.1099, 0.2561, 0.5795]], "relaxed_in": "r²SCAN", "starting_structure": "a calculated one from the Materials Project"}, "values": {"gap_slope_with_pressure_meV_per_GPa": null, "gap_slope_with_log_volume_eV": null, "least_direct_gap_slope_with_log_volume_eV": -1.11, "log_moment_slope_with_log_volume": 0.01, "hydrostatic_bulk_modulus_GPa": 57.0}, "ground_state": {"method": "r²SCAN", "program": "dft", "energy_above_hull_meV_per_atom": 41, "band_gap_eV": 2.54, "magnetic_order": "antiferromagnetic", "kind_of_order_is_decided_in_this_method": false}, "notes_on_the_results": {"notes": ["With 2% less and more volume (steps of 0.02 in ln V), and the shape and atoms relaxed, in the same magnetic order, the pressure changes by +1.18 and −1.09 GPa, which is a bulk modulus of 57.0 GPa. Each 1% of volume changes a by 0.31% and c by 0.38%.", "The r²SCAN gap changes by +4 meV when squeezed and by −13 meV when stretched. Those make no single slope. The squeezed side alone gives a dE/d ln V of −0.19 eV and the stretched side −0.65, and neither counts as a result.", "The least direct gap changes by +19 meV when squeezed and by −26 meV when stretched, so its dE/d ln V is −1.11 eV and its dE/dP is 19.5 meV per GPa.", "The integral of the spin density's size, which is 1.79 μB per atom, changes by −0.03% when squeezed and by +0.02% when stretched, so d ln m/d ln V is 0.01.", "The remaining notes are on the crystal's structure and ground state.", "The crystal's relaxation moved far from the starting structure.", "The magnetic order is undecided, since the lowest states are too close to rank with confidence."]}, "run_times": {"this_property": ["r²SCAN relaxation in a fixed cell, 7 runs (24 atoms, 96 k-points, spin-polarised): from 2.8 min (3 steps) to 5.0 min (5 steps) on 16 vCPUs (AMD EPYC), summing to 26 min.", "r²SCAN single point with band energies, 3 runs (24 atoms, 96 k-points, bands at 105 k-points, spin-polarised): 2.1 to 2.2 min each on 16 vCPUs (AMD EPYC), summing to 6.5 min.", "Together these used 8.6 vCPU-hours."]}}